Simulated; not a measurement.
{"formula": "Sr7Re4O19", "space_group": "C2/m", "property": "Bader charges", "method": {"name": "r²SCAN, with Bader's analysis of the density", "program": "our DFT code", "known_error": "In our tests on over 100 crystals, our DFT code's and VASP's mean charges of an element differed by 0.01 e in the median, and by about 0.3 e at most, in perchlorates, where our DFT code's match a calculation with all the electrons."}, "notes": ["Sites are numbered by element in the order of the structure's list, and are given only where an element's atoms differ by 0.05 e or more.", "A Bader charge is not an oxidation state: in a salt it's usually smaller, and in an alloy it also counts how the atoms share the space.", "Our own script averages the atoms' charges, and gives any maximum of the density on a bond between two like atoms of a non-metal or metalloid to those atoms.", "The values leave out spin–orbit coupling.", "The remaining notes are on the crystal's structure and ground state.", "The ground state's band edges weren't searched for again with spin–orbit coupling, so its gap with that may be too wide. The ground state's two gaps alone don't show whether spin–orbit coupling has inverted the bands.", "The magnetic orders were compared without spin–orbit coupling, which is strong on Re, and can change which is lowest.", "r²SCAN can choose the wrong magnetic order, or give one to a crystal that really has none."], "caution": "The crystal's structure or ground state is in some doubt; see the notes after the results.", "structure": {"cell": {"a": 13.668, "b": 5.581, "c": 10.385, "beta": 98.59}, "sites": [["Sr", "2a", 0, 0, 0], ["Sr", "4i", 0.0841, 0, 0.6655], ["Sr", "4i", 0.2904, 0, 0.9107], ["Sr", "4i", 0.3601, 0, 0.5437], ["Re", "4i", 0.17, 0, 0.2814], ["Re", "4i", 0.4657, 0, 0.1763], ["O", "2b", 0, 0.5, 0], ["O", "4i", 0.1017, 0, 0.4291], ["O", "4i", 0.1952, 0, 0.1151], ["O", "4i", 0.4543, 0, 0.3538], ["O", "8j", 0.0704, 0.2558, 0.2156], ["O", "8j", 0.1248, 0.255, 0.8741], ["O", "8j", 0.2436, 0.2603, 0.6532]], "relaxed_in": "r²SCAN", "starting_structure": "a measured one from the Crystallography Open Database"}, "values": {"mean_charges_e": {"Sr": 1.65, "Re": 2.81, "O": -1.2}, "charges_of_unlike_sites_e": {"Re1": 2.87, "Re2": 2.75, "O1": -1.23, "O2": -1.25, "O3": -1.11, "O4": -1.21, "O5": -1.26, "O6": -1.19, "O7": -1.16}, "mean_basin_volumes_Å3": {"Sr": 15.8, "Re": 9.2, "O": 12.8}}, "ground_state": {"method": "r²SCAN", "program": "our DFT code", "energy_above_hull_meV_per_atom": 0, "magnetic_order": "antiferromagnetic"}, "notes_on_the_results": {"notes": ["The remaining notes are on the crystal's structure and ground state.", "In its magnetic order, a distortion strains the crystal by up to 0.2% and shifts atoms by up to 0.01 Å, which is averaged out in the structure that is given.", "Without a U, the gap in r²SCAN of a compound with moments on an open d shell can be several times too narrow."]}, "run_times": {"this_property": ["Our DFT code, r²SCAN single point with Bader charges (60 atoms, 120 k-points, spin-polarised): 17 min on 16 vCPUs (AMD EPYC)."]}}